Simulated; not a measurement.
{"formula": "CoMn3O8", "space_group": "R-3m", "property": "lattice thermal conductivity", "of": {"temperature_K": 600}, "method": {"name": "the phonons' Boltzmann equation with three-phonon, four-phonon and isotope scattering but none by spins, and wave-like tunnelling between branches, on forces from r²SCAN+U+rVV10", "program": "The DFT code, phono3py 4.13 and FourPhonon 1.3, with our own scripts for the force constants", "known_error": "In our test of r²SCAN+rVV10 near 300 K on 14 crystals of layers or chains, and none of molecules, it was typically a factor of 1.4 from the measured value, and mostly too high. None of those was a metal or a magnet, or held hydrogen."}, "notes": ["The conductivity is a mean over directions, for the perfect lattice as it is at 0 K, whether or not that survives to this temperature.", "The force constants were fitted to the forces in 90 randomly displaced supercells, with Born charges found by perturbation theory with PBEsol+U, on the crystal as relaxed in that, with a U of 3.32 eV on Co and 3.9 eV on Mn.", "Across weak bonds the value is the least sure: in three layered crystals, other random supercells moved it by 11 to 24%, and the ratio of the best direction to the worst by up to 37%.", "The forces are those of the ferromagnetic state that was calculated, at 0 K. Heat that the spins carry is left out, and so is their scattering of phonons. That scattering would lower the lattice's part, above all where the spins are disordered. In our test at 300 K, MnF₂, MnO and MnTe, and NiO and Fe₂O₃ with a U, came out at 0.7 to 1.4 times their measured conductivities, but Cr₂O₃ at 3.4 times.", "The strongest bonds set the cubic forces' share, which says little of a loosely held atom.", "The carriers' medians are weighted by the heat that each mode carries, and that of the free path needn't be the product of the other two. These medians follow whichever modes still carry the heat, so more scattering can raise them.", "The carriers' speed along a direction is only its part that way, and the figures that name no direction are of the mean.", "Branches are counted from the lowest at each wavevector.", "The phonons' mesh has 729 wavevectors, and a listed mode's share of the heat is that of all its equivalent wavevectors together. The modes nearest Γ also stand for the longer waves that the mesh misses, so their shares, and those of the lowest frequencies, depend on the mesh.", "Tunnelling between branches is in the conductivity, and is left out of the shares of the heat and of the medians.", "The crystal is taken as perfectly ordered, and any mixing of its elements on one kind of site, as in a solid solution, would usually lower the conductivity, and greatly if their masses differ widely.", "An element's sites are numbered in the order in which the structure lists them.", "The heat capacity and the diffusivity too are the vibrations' alone.", "Wavevectors q are in the reciprocal axes of the conventional cell.", "The remaining notes are on the crystal's structure and ground state.", "In our tests on oxides, the gap in r²SCAN with a U missed measured ones by 0.5 eV on average, and was about as often too wide as too narrow.", "r²SCAN+U+rVV10 can choose the wrong magnetic order, or give one to a crystal that really has none."], "caution": "The crystal's structure or ground state is in some doubt; see the notes after the results.", "values": {"conductivity_W_per_m_K": 42, "conductivity_by_axis_W_per_m_K": {"a": 62, "b": 62, "c": 2.5}, "isotopically_pure_conductivity_W_per_m_K": 42, "conductivity_in_100_nm_grains_W_per_m_K": 28, "conductivity_by_axis_within_one_100_nm_grain_W_per_m_K": {"a": 42, "b": 42, "c": 1.6}, "frequency_below_which_heat_is_carried_in_100_nm_grains_cm-1": {"50%": 165, "90%": 326}, "percent_of_heat_by_the_lowest_three_branches_in_100_nm_grains": 51, "lattice_thermal_diffusivity_mm2_per_s": 12, "isochoric_heat_capacity_MJ_per_m3_K": 3.61, "heat_carriers": {"median_free_path_nm": 36, "median_speed_km_per_s": 5.1, "median_lifetime_ps": 6.5, "percent_of_heat_capacity_that_carries_half_the_heat": 5.0}, "heat_carriers_along_the_best_direction": {"median_speed_km_per_s": 4.3, "median_lifetime_ps": 6.5, "percent_of_heat_capacity_that_carries_half_the_heat": 2.9}, "heat_carriers_along_the_worst_direction": {"median_speed_km_per_s": 1.7, "median_lifetime_ps": 17, "percent_of_heat_capacity_that_carries_half_the_heat": 0.21}, "frequency_below_which_heat_is_carried_cm-1": {"50%": 137, "90%": 306}, "percent_of_heat_by_frequency_cm-1": {"0 to 50": 7, "50 to 100": 24, "100 to 150": 23, "150 to 200": 18, "200 to 250": 11, "250 to 300": 7, "300 to 350": 5, "350 to 400": 3, "over 400": 3}, "percent_of_heat_by_branch": {"1": 12, "2": 21, "3": 27, "4": 8, "5": 2, "6": 6, "7 to 36": 23}, "modes_that_carry_the_most_heat": [{"branch": 3, "at": "q = (1/9, 0, 0)", "equivalent_wavevectors": 6, "frequency_cm-1": 66, "speed_km_per_s": 8.7, "lifetime_ps": 32, "percent_of_heat": 2.7}, {"branch": 3, "at": "q = (1/9, 0, 1/3)", "equivalent_wavevectors": 6, "frequency_cm-1": 68, "speed_km_per_s": 8.4, "lifetime_ps": 30, "percent_of_heat": 2.3}, {"branch": 3, "at": "q = (0, 1/9, 1/3)", "equivalent_wavevectors": 6, "frequency_cm-1": 67, "speed_km_per_s": 8.4, "lifetime_ps": 26, "percent_of_heat": 2.1}, {"branch": 2, "at": "q = (1/9, 0, 0)", "equivalent_wavevectors": 6, "frequency_cm-1": 41, "speed_km_per_s": 5.5, "lifetime_ps": 45, "percent_of_heat": 1.5}, {"branch": 3, "at": "q = (1/9, 1/9, 1/3)", "equivalent_wavevectors": 12, "frequency_cm-1": 113, "speed_km_per_s": 8.3, "lifetime_ps": 11, "percent_of_heat": 1.4}, {"branch": 2, "at": "q = (0, 1/9, 1/3)", "equivalent_wavevectors": 6, "frequency_cm-1": 45, "speed_km_per_s": 5.3, "lifetime_ps": 38, "percent_of_heat": 1.2}, {"branch": 2, "at": "q = (1/9, 0, 1/3)", "equivalent_wavevectors": 6, "frequency_cm-1": 42, "speed_km_per_s": 5.2, "lifetime_ps": 38, "percent_of_heat": 1.2}, {"branch": 3, "at": "q = (1/9, 0, 2/3)", "equivalent_wavevectors": 6, "frequency_cm-1": 73, "speed_km_per_s": 7.6, "lifetime_ps": 19, "percent_of_heat": 1.0}], "heat_capacity_weighted_anharmonic_linewidth_percent_of_frequency": 0.81, "cubic_forces_at_classical_thermal_displacements_percent_of_harmonic": 18, "four_phonon_percent_of_heat_carrying_phonons_scattering": 7, "tunnelling_percent_of_conductivity": 2}, "structure": {"cell": {"a": 5.702, "c": 13.215}, "sites": [["Co", "3a", 0, 0, 0], ["Mn", "9e", 0.5, 0, 0], ["O", "6c", 0, 0, 0.2617], ["O", "18h", 0.1654, 0.8346, 0.0713]], "relaxed_in": "r²SCAN+U+rVV10 (U = 2.3 eV on Co and 1.7 eV on Mn)", "starting_structure": "a calculated one from the Alexandria database"}, "ground_state": {"method": "r²SCAN+U+rVV10", "program": "dft", "energy_above_hull_meV_per_atom": 110, "magnetic_order": "ferromagnetic", "kind_of_order_is_decided_in_this_method": false}, "notes_on_the_results": {"notes": ["The conductivity would be 10% higher without four-phonon scattering, and 15% lower in the relaxation-time approximation.", "Our own correction for the longest sound waves, which phono3py's mesh samples poorly, gives 5% of the conductivity.", "The grains' walls are taken to scatter every phonon. The conductivity in grains includes 1.0 W/(m K) of tunnelling, which was calculated again with the walls' scattering added to the modes' widths. The values by axis within one grain include tunnelling.", "By the fitted force constants, the lowest optical mode at Γ is 199 cm⁻¹, moving the atoms mostly along c, with 58% of its kinetic energy on Co, 22% on O (16% on O2) and 20% on Mn; and the lowest mode of the waves that double the cell, at q = (0, 0, 3/2), is 40 cm⁻¹, moving the atoms mostly perpendicular to c, with 48% of its kinetic energy on Mn, 36% on O (27% on O2) and 17% on Co. Under 40 cm⁻¹ the fit can be off by tens of cm⁻¹, and can hide a weak instability. A mode can be low because its atoms are heavy, so these shares needn't show which atom is held most loosely.", "A separate calculation of its harmonic spectrum, by frozen waves, found no imaginary mode at its own wavevectors.", "The remaining notes are on the crystal's structure and ground state.", "Another structure of this formula, one from the Materials Project in space group P6_3mc, lies 9 meV per atom below the crystal.", "The magnetic order is undecided, since the lowest states are too close to rank with confidence.", "The gap depends on the order: in r²SCAN+U+rVV10 and on the same k-points, another state, with opposed spins and no net moment, has a gap that is 0.27 eV wider."]}, "run_times": {"this_property": ["Drawing of randomly displaced supercells: 1 s on 4 vCPUs (AMD EPYC).", "r²SCAN+U+rVV10 single point, 94 runs (spin-polarised): from 15 s (36 atoms, 12 k-points) to 77 s (60 atoms, 25 k-points) on 16 vCPUs, summing to 49 min.", "PBEsol+U single point, 4 runs (12 atoms, spin-polarised): from 6 s (50 k-points, light settings) to 8 s (80 k-points) on 4 vCPUs, summing to 27 s.", "PBEsol+U search for the lowest filling of the orbitals, 2 runs (12 atoms, spin-polarised, light settings): 3 s (16 k-points) and 22 s (3×3×3 k-mesh) on 4 vCPUs (Intel Xeon).", "PBEsol+U relaxation, 2 runs (12 atoms, spin-polarised): 10 s (4×4×4 k-mesh, 2 steps) and 26 s (80 k-points, 11 steps) on 4 vCPUs (Intel Xeon).", "PBEsol+U relaxation (12 atoms, 320 k-points, spin-polarised, 2 steps): 8 s on 16 vCPUs (AMD EPYC).", "PBEsol+U single point with band energies, 3 runs (12 atoms, 320 k-points, spin-polarised): from 16 s (bands at 15 k-points) to 29 s (bands at 61 k-points) on 4 vCPUs (Intel Xeon), summing to 67 s.", "PBEsol+U DFPT permittivity and Born charges with their ground state (12 atoms, 5×5×5 k-mesh, further k-points of its own for the field's response, spin-polarised): 29 s on 16 vCPUs (AMD EPYC).", "phono3py and FourPhonon, phonon Boltzmann transport with three-phonon scattering and randomly sampled four-phonon processes, after a fit of force constants to given forces (12 atoms, 729 three-phonon q-points): 3.7 min on 16 vCPUs (AMD EPYC).", "Together these used 14 vCPU-hours."]}}